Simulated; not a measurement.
{"formula": "VCrIr6", "space_group": "P-6m2", "property": "altermagnetism and spin splitting", "method": {"name": "r²SCAN", "program": "dft", "known_error": "Its classing of a given order agreed with a second analysis for all 137 antiferromagnets in our tests, so it is as sure as the calculated order and structure."}, "notes": ["In the calculated order, spins are opposed in all of the Cr–Cr pairs at 4.31 Å and in none at 5.42 Å. The real crystal's pattern can be another.", "The values leave out spin–orbit coupling.", "The remaining notes are on the crystal's structure and ground state.", "r²SCAN puts the magnetic metals Cr, Fe and Co too low in energy beside many of their compounds, so one that has been made can seem unstable, most of all where that element is among its competing phases.", "r²SCAN can give a metal moments that are too large, or that the real one lacks, and can choose the wrong order."], "values": {"is_altermagnet": false, "largest_spin_moment_within_a_sphere_μB": 1.94}, "structure": {"cell": {"a": 5.422, "c": 4.314}, "sites": [["V", "1a", 0, 0, 0], ["Cr", "1d", "1/3", "2/3", 0.5], ["Ir", "3j", 0.4975, 0.5025, 0], ["Ir", "3k", 0.8339, 0.1661, 0.5]], "relaxed_in": "r²SCAN", "starting_structure": "a calculated one from the Open Quantum Materials Database"}, "ground_state": {"method": "r²SCAN", "program": "dft", "energy_above_hull_meV_per_atom": 25, "magnetic_order": "antiferromagnetic"}, "notes_on_the_results": {"notes": ["It isn't an altermagnet, since a translation takes one spin's atoms to the other's, which makes the two spins' bands the same at every k-point. None of the orders that were searched is one."]}}